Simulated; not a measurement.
{"formula": "NiFe2O4", "space_group": "Imma", "property": "relaxed structure and ground state", "method": {"name": "RPBE", "program": "dft", "in_general": "The crystal is relaxed with density functional theory in a plane-wave PAW code, using RPBE, a GGA functional, with spin. DFT starts from a learned potential's guess (PET-MAD or PET-OMat) where that lies near the starting structure, and from the starting structure too where the guess goes far. A few collinear magnetic orders are tried wherever a moment survives, and the relaxation keeps the starting symmetry unless such an order lowers it. All this is at 0 K, for perfectly ordered crystals, without zero-point energy, spin–orbit coupling, a Hubbard U or long-range dispersion forces.", "caveats": ["The ground state's runs didn't search the filling of the open d or f shell, so a state of lower energy, perhaps with a gap, may have been missed.", "The real crystal is a cubic inverse spinel, with Ni and Fe mixed on the octahedral sites. This is an ordered model of it, in Imma, whose a and b axes lie at 45° to the cube's."]}, "values": {"volume_Å3_per_atom": 10.7, "density_g_per_cm3": 5.19, "formation_energy_eV_per_atom": -1.046, "band_gap_eV": 0.0, "magnetic_order": "ferrimagnetic", "net_spin_moment_μB_per_formula_unit": 2.0, "largest_atomic_spin_moment_μB": 3.62}, "structure": {"cell": {"a": 5.969, "b": 5.99, "c": 8.383}, "sites": [["Ni", "4a", 0, 0, 0], ["Fe", "4c", 0.25, 0.25, 0.25], ["Fe", "4e", 0, 0.25, 0.6231], ["O", "8h", 0, 0.0117, 0.2484], ["O", "8i", 0.2409, 0.25, 0.0076]], "relaxed_in": "RPBE", "starting_structure": "a calculated one from the Materials Project", "before_relaxation": {"space_group": "Imma", "cell": {"a": 5.878, "b": 5.881, "c": 8.26}, "sites": [["Ni", "4a", 0, 0, 0], ["Fe", "4c", 0.25, 0.25, 0.25], ["Fe", "4e", 0, 0.25, 0.6225], ["O", "8h", 0, 0.0135, 0.2477], ["O", "8i", 0.2404, 0.25, 0.0084]]}}, "notes_on_the_results": {"notes": ["Relaxed NiFe₂O₄: space group Imma, 14 atoms in the primitive cell, 10.70 Å³ per atom, 5.19 g/cm³", "Neighbours: Ni has 6 O at 2.08 Å [NiO₆ octahedron, angles 87 to 93°]. Fe1 has 6 O (2 at 2.03 and 4 at 2.06 Å) [FeO₆ octahedron]. Fe2 has 4 O at 1.90 Å [FeO₄ tetrahedron]. O1 has 3 Fe (1 at 1.90 and 2 at 2.06 Å) and 1 Ni at 2.08 Å. O2 has 2 Fe at 1.90 and 2.03 Å and 2 Ni at 2.08 Å. The shortest Ni–Fe distance is 2.98 Å, Fe–Fe 2.98 Å and Ni–Ni 2.99 Å.", "Formation energy: −1.046 eV per atom, from ferromagnetic fcc Ni (space group Fm-3m), ferromagnetic bcc Fe (space group Im-3m) and O₂ molecules.", "Magnetism: ferrimagnetic, with a net moment of 2.00 μB per formula unit (μ₀M = 0.311 T). Spins are parallel out to 2.99 Å, and opposed in all of the Fe1–Fe2 pairs at 3.47 Å and in all of the Fe2–Ni pairs at 3.50 Å. The moments within atomic spheres, whose radii are about 0.4 of each atom's shortest bond and so grow with it, are Ni 1.43, Fe1 3.62, Fe2 −3.29, O1 0.11, O2 0.07 μB.", "This is the lowest state found from 32 collinear starts. On one structure close to the final one, rougher runs with fewer k-points give the states these energies in meV per Ni or Fe atom, by the share of pairs that are opposed: this order (none of Fe1–Ni at 2.98 Å and all of Fe1–Fe2 at 3.47 Å), −406; all of Fe1–Ni at 2.98 Å and all of Fe1–Fe2 at 3.47 Å, −277; half of Fe1–Ni at 2.98 Å and none of Fe1–Fe2 at 3.47 Å, −267; Fe opposed to Ni (all of Fe1–Ni at 2.98 Å and none of Fe1–Fe2 at 3.47 Å), −148; parallel, 0. With each relaxed and with the full k-points, this state lies 238 meV per Ni or Fe atom below the state whose large Fe spins are parallel. The list leaves out further states, from −235 up.", "Band gap (RPBE): none, or under 0.05 eV, as the valence and conduction bands touch or nearly do. They are at most 0.01 eV apart, and the search goes no further. The density of states at the Fermi level, averaged over about 0.1 eV, is 0.03 per eV per atom. Its spin polarisation is 5%, in favour of the minority spin. It is on the verge of being a half-metal, and isn't counted as one: the minority spin has a gap of 0.21 eV, with the Fermi level within 0.05 eV of its upper edge."]}, "run_times": {"this_calculation": ["RPBE single point, 33 runs: from 6 s (14 atoms, 5×5×5 k-mesh, light settings) to 6.7 min (14 atoms, 5×5×5 k-mesh, spin-polarised, light settings) on 4 vCPUs, summing to 35 min.", "RPBE single point, 8 runs (spin-polarised): from 22 s to 3.1 min (both of those: 14 atoms, 576 k-points) on 16 vCPUs, summing to 10 min.", "RPBE relaxation, 9 runs (spin-polarised): from 67 s (14 atoms, 300 k-points, 9 steps) to 14 min (28 atoms, 150 k-points, 6 steps) on 16 vCPUs, summing to 52 min.", "RPBE single point with band energies, 5 runs (14 atoms, 576 k-points, spin-polarised): from 25 s (bands at 13 k-points) to 88 s (bands at 378 k-points) on 16 vCPUs (Intel Xeon), summing to 4.8 min.", "Together these used 20 vCPU-hours."]}}